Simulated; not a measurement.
{"formula": "Pd5SnP", "space_group": "P4/mmm", "property": "vacancy", "of": {"defect": "Pd vacancy", "site": ["Pd", "1a", 0, 0, 0], "charge": 0}, "method": {"name": "r²SCAN supercell, relaxed in a fixed cell", "program": "dft", "known_error": "In 25 pure metals the vacancy's energy was 0.3 eV from the measured one on average and up to 1.1 eV off; no alloy or metallic compound was checked, and of magnetic compounds only two oxides, whose O vacancies were 0.3 and 0.9 eV too high."}, "notes": ["It is in a supercell of 56 atoms that repeats every 10.5 Å.", "In the compound the chemical potential of Pd is at most its element's, and wherever it is lower, the vacancy costs less by as much.", "An element's sites are numbered in the order in which the structure lists them.", "The values leave out spin–orbit coupling."], "structure": {"cell": {"a": 3.958, "c": 6.969}, "sites": [["Pd", "1a", 0, 0, 0], ["Pd", "4i", 0, 0.5, 0.2989], ["Sn", "1c", 0.5, 0.5, 0], ["P", "1b", 0, 0, 0.5]], "relaxed_in": "r²SCAN", "starting_structure": "a calculated one from the Materials Project"}, "values": {"formation_energy_with_its_atom_put_in_its_element_eV": 1.06, "the_same_with_no_atom_moved_eV": 1.15, "element_as": "fcc Pd (space group Fm-3m, ferromagnetic in r²SCAN, unlike the real metal; the moments lower that metal by about 10 meV per Pd atom)", "change_of_net_moment_muB": 0.0}, "ground_state": {"method": "r²SCAN", "program": "dft", "energy_above_hull_meV_per_atom": 0, "magnetic_order": "none"}, "notes_on_the_results": {"notes": ["Of the sites that DFT relaxed, the cheapest is Pd1.", "Relaxing moves the nearest atoms: 4 Sn by 0.05 Å inwards; 8 Pd by 0.04 Å inwards.", "A learned potential (PET-OMat) gave DFT its first guesses, and found no other low minimum by pushing the atoms around this vacancy. Also relaxed: Pd2, 0.10 eV higher (its largest move is Pd's 0.11 Å)."]}, "run_times": {"this_property": ["The learned potential PET-OMat, relaxations of a supercell with a vacancy (55 atoms, 2 defect positions): 25 s on 16 vCPUs (Intel Xeon).", "r²SCAN relaxation in a fixed cell, 3 runs (16 k-points): from 14 s to 27 s (both of those: 55 atoms, 3 steps) on 16 vCPUs (AMD EPYC), summing to 56 s.", "r²SCAN single point, 7 runs (55 atoms): from 21 s (16 k-points) to 2.5 min (192 k-points) on 16 vCPUs (AMD EPYC), summing to 6.6 min.", "r²SCAN single point, 3 runs: from 6 s (7 atoms, 128 k-points) to 41 s (55 atoms, 16 k-points) on 4 vCPUs (AMD EPYC), summing to 68 s.", "Together these used 2.2 vCPU-hours.", "Its runs, timed or not, include those on the perfect crystal, but not any shared ones behind its element's energy."]}}